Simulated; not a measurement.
{"formula": "RbNaIn2Br8", "space_group": "I-4m2", "property": "electric field gradients and quadrupole couplings", "method": {"name": "r²SCAN+rVV10", "program": "dft", "known_error": "In our tests on 74 crystals, 83 quadrupole couplings of various elements lay typically 10% from the measured ones, and within 25% four times in five, though small ones can be far off."}, "notes": ["The gradients are for atoms at rest. Vzz is the tensor's principal value of largest size. A coupling is the size of eQVzz/h, for the isotope's tabulated quadrupole moment Q (Stone, IAEA, INDC(NDS)-0833, 2021). A site's number counts its element's sites in the structure's order.", "Spin–orbit coupling is left out, which can move the gradients at and beside In. In our tests it moved some heavy elements' by next to nothing, and Bi's in Bi₂Se₃ by over half.", "The remaining notes are on the crystal's structure and ground state.", "The gap of a halide in r²SCAN+rVV10 is typically 25 to 35% too narrow, by our tests."], "structure": {"cell": {"a": 10.395, "c": 8.63}, "sites": [["Rb", "2a", 0, 0, 0], ["Na", "2c", 0, 0.5, 0.25], ["In", "2b", 0, 0, 0.5], ["In", "2d", 0, 0.5, 0.75], ["Br", "8i", 0.1955, 0, 0.6725], ["Br", "8i", 0.3178, 0, 0.0587]], "relaxed_in": "r²SCAN+rVV10", "starting_structure": "a calculated one from the Alexandria database"}, "values": {"sites": {"Rb": {"Vzz_1e21_V_per_m2": -0.23, "asymmetry": 0.0, "isotope": "87Rb", "quadrupole_coupling_size_MHz": 0.736, "highest_NQR_line_MHz": 0.368}, "Na": {"Vzz_1e21_V_per_m2": -0.3, "asymmetry": 0.0, "isotope": "23Na", "quadrupole_coupling_size_MHz": 0.758, "highest_NQR_line_MHz": 0.379}, "In1": {"Vzz_1e21_V_per_m2": -0.3, "asymmetry": 0.0, "isotope": "115In", "quadrupole_coupling_size_MHz": 5.62, "highest_NQR_line_MHz": 0.937}, "In2": {"Vzz_1e21_V_per_m2": -5.57, "asymmetry": 0.0, "isotope": "115In", "quadrupole_coupling_size_MHz": 104, "highest_NQR_line_MHz": 17.3}, "Br1": {"Vzz_1e21_V_per_m2": 37.6, "asymmetry": 0.12, "Vzz_axis": "towards a neighbouring In", "isotope": "79Br", "quadrupole_coupling_size_MHz": 281, "highest_NQR_line_MHz": 141}, "Br2": {"Vzz_1e21_V_per_m2": 35.3, "asymmetry": 0.17, "Vzz_axis": "towards a neighbouring In", "isotope": "79Br", "quadrupole_coupling_size_MHz": 263, "highest_NQR_line_MHz": 132}}}, "ground_state": {"method": "r²SCAN+rVV10", "program": "dft", "energy_above_hull_meV_per_atom": 84, "magnetic_order": "none"}, "notes_on_the_results": {"notes": ["By Löwdin's projections, Br1's p orbital along the axis of Vzz holds 1.60 electrons, and the two across it 1.93 each on average; Br2's p orbital along the axis of Vzz holds 1.60 electrons, and the two across it 1.93 each on average. These counts move charge from anions to cations, so they compare only between sites with like neighbours, and to about 0.03 electron. In our tests such counts followed large changes of a gradient, but not always those of about 10%."]}, "run_times": {"this_property": ["r²SCAN+rVV10 single point with electric field gradients (12 atoms, 5×5×5 k-mesh): 71 s on 4 vCPUs (Intel Xeon).", "r²SCAN+rVV10 single point (12 atoms, 5×5×5 k-mesh): 94 s on 4 vCPUs (Intel Xeon).", "Together these used 11 vCPU-minutes."]}}